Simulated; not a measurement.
{"material": "amorphous Lu₀.₈Nb₀.₂O₁.₇ on Ge", "family": "amorphous insulators on silicon, germanium and other cubic channels", "design": {"channel": "Ge", "host": "Lu", "guest": "Nb", "share": 0.2, "nitrogen": 0}, "what": "one periodic stack of amorphous Lu₀.₈Nb₀.₂O₁.₇ and Ge(001), with two interfaces", "formula": "Lu35Nb9Ge88O91", "method": "A stack is periodic, with two abrupt interfaces on Ge(001), and has no native oxide, interlayer, hydrogen or fixed charge. The insulator has just enough extra anions to take the electrons of the faces' cut bonds. The insulator was melted and quenched between the faces by the learned potential PET-MAD, with every mass set to 25 u, under restraints that keep the channel whole, its back bonds free of anions, the anions apart and the film unpolarised. Then r²SCAN relaxed it for up to about eight steps at one k-point, with the channel's inner planes held, and lined up the two sides by the potentials at their atoms. The insulator's edges are medians over 6 cells of the glass alone, which PET-MAD quenched and r²SCAN relaxed. They are from PBE0 with 1/ε∞ of exact exchange, in one snapshot of PET-MAD's zero-point and 300 K vibrations. The channel's edges are HSE06's at r²SCAN's lattice, with the valence edge raised as spin–orbit coupling raises r²SCAN's. The code is our DFT code, but for the channel's lattice and spin–orbit shift and the glass's ε∞, which are VASP's.", "check_against_measurements": {"summary": "This method failed its check, against internal photoemission from one group on 12 channels and photoemission from seven groups on silicon. Between channels, a change in the insulator's conduction edge over the channel's valence edge was 0.68 eV off (root mean square), where 0.5 was allowed and predicting no change gives 0.70. A change of insulator was 0.69 eV off for electrons, against 0.64, and 0.87 for holes, against 0.92. Without silica, both were about twice as far off as predicting no change. Against internal photoemission, the conduction edges of insulators other than silica lay 0.5 eV too low on silicon, on average, and 0.5 eV too high on germanium. Barriers for holes were 0.7 eV too high on average, and Al₂O₃'s and HfO₂'s on silicon 0.9 to 2.3 eV too high. Nine of the alloy channels weren't compared, SiGe among them. The channel's gap, which the barrier for electrons subtracts, is unchecked, as are the density, the permittivity and the bonds.", "properties": {}}, "caveats": ["The potential feels no long-range field, and it sets where the ions near the interface end up, and so the interface's dipole. Melting eight pairs again in r²SCAN moved their mean barriers by up to 0.7 eV, and the standard errors leave that out.", "A stack has a gap if r²SCAN gives it over 0.3 eV at its one k-point. The others are averaged in, and the mean is unsound if they are the majority.", "By our own rule, a cell is partly crystallised if its cations' strongest Bragg peak is over half a perfect crystal's. Glassy ones have 0.15 to 0.4 of it, and some lie between.", "The hybrid's gaps of these glasses can miss those of real films by about 2 eV either way. Silica's is 9.9 eV against a measured 8.9 (Afanas'ev and Stesmans, 2000)."], "this_stack": {"electron_barrier_ev": 2.555, "hole_barrier_ev": 2.275, "r2scan_gap_at_one_k_point_ev": 0.761}, "mean_of_all_stacks": {"electron_barrier_ev": 2.109, "hole_barrier_ev": 2.72, "percent_with_a_gap": 80.0}, "partly_crystallised": false, "strongest_bragg_peak_of_the_cations": 0.182, "mean_atom_of_the_channel_faces": {"bonds_to_insulator_anions": 2.0, "bonds_to_insulator_cations": 0.0, "bonds_along_the_face": 0.0, "share_with_under_four_bonds": 0.0}, "largest_force_left_ev_angstrom": 0.076, "quench_ps": 13.8, "structure_from_learned_potential": {"lattice_angstrom": [[11.361, 0.0, 0.0], [0.0, 11.361, 0.0], [0.0, 0.0, 31.192]], "sites_fractional": [["Ge", 0.0229, 0.0254, 0.4548], ["Ge", 0.2247, 0.2378, 0.45], ["Ge", 0.9516, 0.5064, 0.4649], ["Ge", 0.2703, 0.744, 0.4489], ["Ge", 0.4495, 0.9821, 0.4646], ["Ge", 0.7635, 0.2695, 0.4625], ["Ge", 0.5071, 0.5227, 0.4626], ["Ge", 0.7176, 0.7393, 0.4468], ["Ge", 0.107, 0.3925, 0.4163], ["Ge", 0.3627, 0.1203, 0.409], ["Ge", 0.125, 0.8722, 0.4101], ["Ge", 0.3862, 0.6155, 0.4055], ["Ge", 0.6167, 0.3714, 0.4166], ["Ge", 0.8708, 0.1328, 0.413], ["Ge", 0.6018, 0.8881, 0.4117], ["Ge", 0.8664, 0.6265, 0.4076], ["Ge", 0.9996, 0.2554, 0.3667], ["Ge", 0.2465, 0.994, 0.363], ["Ge", 0.9985, 0.749, 0.3649], ["Ge", 0.2441, 0.4955, 0.366], ["Ge", 0.4984, 0.2472, 0.3673], ["Ge", 0.7468, 0.002, 0.3675], ["Ge", 0.5001, 0.7534, 0.3626], ["Ge", 0.7414, 0.4941, 0.3657], ["Ge", 0.125, 0.125, 0.3187], ["Ge", 0.375, 0.375, 0.3187], ["Ge", 0.125, 0.625, 0.3187], ["Ge", 0.375, 0.875, 0.3187], ["Ge", 0.625, 0.125, 0.3187], ["Ge", 0.875, 0.375, 0.3187], ["Ge", 0.625, 0.625, 0.3187], ["Ge", 0.875, 0.875, 0.3187], ["Ge", 0.0, 0.0, 0.2732], ["Ge", 0.25, 0.25, 0.2732], ["Ge", 0.0, 0.5, 0.2732], ["Ge", 0.25, 0.75, 0.2732], ["Ge", 0.5, 0.0, 0.2732], ["Ge", 0.75, 0.25, 0.2732], ["Ge", 0.5, 0.5, 0.2732], ["Ge", 0.75, 0.75, 0.2732], ["Ge", 0.125, 0.375, 0.2276], ["Ge", 0.375, 0.125, 0.2276], ["Ge", 0.125, 0.875, 0.2276], ["Ge", 0.375, 0.625, 0.2276], ["Ge", 0.625, 0.375, 0.2276], ["Ge", 0.875, 0.125, 0.2276], ["Ge", 0.625, 0.875, 0.2276], ["Ge", 0.875, 0.625, 0.2276], ["Ge", 0.0, 0.25, 0.1821], ["Ge", 0.25, 0.0, 0.1821], ["Ge", 0.0, 0.75, 0.1821], ["Ge", 0.25, 0.5, 0.1821], ["Ge", 0.5, 0.25, 0.1821], ["Ge", 0.75, 0.0, 0.1821], ["Ge", 0.5, 0.75, 0.1821], ["Ge", 0.75, 0.5, 0.1821], ["Ge", 0.125, 0.125, 0.1366], ["Ge", 0.375, 0.375, 0.1366], ["Ge", 0.125, 0.625, 0.1366], ["Ge", 0.375, 0.875, 0.1366], ["Ge", 0.625, 0.125, 0.1366], ["Ge", 0.875, 0.375, 0.1366], ["Ge", 0.625, 0.625, 0.1366], ["Ge", 0.875, 0.875, 0.1366], ["Ge", 0.9994, 0.003, 0.0906], ["Ge", 0.2568, 0.2454, 0.0907], ["Ge", 0.0047, 0.4968, 0.0896], ["Ge", 0.2514, 0.7482, 0.0897], ["Ge", 0.5031, 0.9992, 0.0901], ["Ge", 0.7557, 0.2469, 0.0876], ["Ge", 0.5065, 0.4956, 0.0909], ["Ge", 0.7536, 0.7504, 0.0895], ["Ge", 0.135, 0.3708, 0.0458], ["Ge", 0.388, 0.1271, 0.0436], ["Ge", 0.128, 0.8817, 0.0461], ["Ge", 0.3803, 0.6195, 0.0467], ["Ge", 0.6356, 0.377, 0.0422], ["Ge", 0.8877, 0.128, 0.0399], ["Ge", 0.635, 0.8863, 0.0438], ["Ge", 0.8862, 0.6273, 0.0441], ["Ge", 0.0452, 0.2289, 0.9961], ["Ge", 0.2498, 0.0098, 0.0002], ["Ge", 0.9795, 0.7858, 0.0014], ["Ge", 0.2734, 0.479, 0.0009], ["Ge", 0.4928, 0.2729, 0.9963], ["Ge", 0.7708, 0.9953, 0.9929], ["Ge", 0.528, 0.7312, 0.0063], ["Ge", 0.7541, 0.5158, 0.9971], ["O", 0.0457, 0.7645, 0.9509], ["Nb", 0.9631, 0.6346, 0.6973], ["O", 0.1112, 0.5016, 0.5731], ["O", 0.0057, 0.2984, 0.9495], ["O", 0.3539, 0.8561, 0.4802], ["O", 0.3642, 0.3572, 0.9835], ["O", 0.8668, 0.6305, 0.7589], ["O", 0.752, 0.4122, 0.7798], ["O", 0.424, 0.2133, 0.79], ["O", 0.3275, 0.5585, 0.623], ["O", 0.0627, 0.5985, 0.8031], ["O", 0.9512, 0.6002, 0.5084], ["Lu", 0.4154, 0.5588, 0.7056], ["O", 0.6757, 0.8887, 0.6781], ["Nb", 0.7127, 0.4698, 0.6318], ["O", 0.2614, 0.4475, 0.7488], ["O", 0.5243, 0.4665, 0.7559], ["Lu", 0.5743, 0.7519, 0.6466], ["O", 0.0278, 0.8164, 0.8525], ["Nb", 0.3416, 0.3869, 0.6271], ["Lu", 0.2777, 0.0833, 0.6481], ["O", 0.2836, 0.7644, 0.5726], ["O", 0.7843, 0.5134, 0.9414], ["Nb", 0.3931, 0.8997, 0.5633], ["O", 0.716, 0.7236, 0.87], ["Nb", 0.6588, 0.8167, 0.8249], ["O", 0.2085, 0.6714, 0.4939], ["Lu", 0.3257, 0.543, 0.8968], ["Lu", 0.002, 0.173, 0.8133], ["Lu", 0.6177, 0.6208, 0.917], ["O", 0.3134, 0.2762, 0.4924], ["Lu", 0.6331, 0.6665, 0.5427], ["Lu", 0.9591, 0.6156, 0.5787], ["O", 0.0164, 0.568, 0.8914], ["O", 0.2166, 0.9047, 0.6791], ["Lu", 0.5984, 0.3051, 0.7841], ["O", 0.6522, 0.1747, 0.734], ["O", 0.6486, 0.3411, 0.6037], ["O", 0.9416, 0.2236, 0.5709], ["O", 0.5278, 0.8006, 0.5705], ["O", 0.398, 0.1596, 0.8841], ["Lu", 0.0432, 0.3437, 0.6073], ["O", 0.8199, 0.0125, 0.5756], ["O", 0.1733, 0.7791, 0.7766], ["O", 0.8587, 0.4614, 0.6032], ["O", 0.2406, 0.7201, 0.8901], ["O", 0.3306, 0.3823, 0.5664], ["O", 0.3176, 0.9766, 0.7777], ["Lu", 0.3054, 0.135, 0.7466], ["O", 0.4533, 0.0247, 0.5211], ["O", 0.0195, 0.7983, 0.5679], ["O", 0.861, 0.0478, 0.7091], ["Lu", 0.8544, 0.8607, 0.5413], ["O", 0.4156, 0.1182, 0.6929], ["O", 0.8629, 0.3829, 0.4801], ["Lu", 0.2806, 0.5603, 0.5508], ["Lu", 0.3015, 0.3505, 0.8107], ["O", 0.4973, 0.4657, 0.9181], ["O", 0.7718, 0.2951, 0.9036], ["Nb", 0.201, 0.6011, 0.7708], ["O", 0.9513, 0.2808, 0.7554], ["O", 0.7276, 0.8059, 0.4975], ["O", 0.6158, 0.5858, 0.6051], ["Lu", 0.8278, 0.2398, 0.7046], ["O", 0.4058, 0.7522, 0.6739], ["Lu", 0.4594, 0.0419, 0.8291], ["O", 0.6209, 0.6882, 0.7889], ["Lu", 0.6983, 0.5558, 0.7381], ["O", 0.7901, 0.8747, 0.7935], ["O", 0.5465, 0.2397, 0.9443], ["O", 0.1724, 0.1837, 0.5936], ["O", 0.0355, 0.9908, 0.7767], ["O", 0.1637, 0.1388, 0.7002], ["O", 0.4695, 0.6642, 0.8728], ["O", 0.3129, 0.3563, 0.8825], ["Lu", 0.4789, 0.5799, 0.8103], ["O", 0.7095, 0.2046, 0.5083], ["O", 0.6382, 0.6147, 0.4701], ["O", 0.2325, 0.9858, 0.5523], ["Lu", 0.3203, 0.8283, 0.7325], ["Nb", 0.4768, 0.3104, 0.891], ["Lu", 0.239, 0.0938, 0.9058], ["Lu", 0.9605, 0.7816, 0.7858], ["O", 0.97, 0.3471, 0.8432], ["O", 0.0439, 0.652, 0.6444], ["O", 0.3136, 0.9565, 0.864], ["O", 0.4563, 0.3925, 0.671], ["O", 0.8626, 0.873, 0.981], ["O", 0.2282, 0.5469, 0.9543], ["Nb", 0.0777, 0.7133, 0.8955], ["Lu", 0.0349, 0.0636, 0.5756], ["O", 0.9984, 0.9559, 0.5057], ["O", 0.5051, 0.3969, 0.8376], ["O", 0.4076, 0.9706, 0.6134], ["O", 0.8182, 0.5929, 0.6756], ["O", 0.3026, 0.9535, 0.951], ["Nb", 0.7333, 0.1485, 0.8898], ["Lu", 0.812, 0.9876, 0.6449], ["O", 0.2187, 0.6549, 0.709], ["O", 0.2016, 0.3586, 0.6541], ["O", 0.5554, 0.9056, 0.8659], ["O", 0.5673, 0.9372, 0.7848], ["Lu", 0.9256, 0.4054, 0.9056], ["Lu", 0.046, 0.9833, 0.7057], ["Lu", 0.1475, 0.8338, 0.5259], ["O", 0.6374, 0.6231, 0.9897], ["O", 0.1525, 0.1209, 0.9742], ["Lu", 0.1066, 0.323, 0.7161], ["O", 0.1263, 0.131, 0.4745], ["O", 0.7895, 0.7174, 0.5758], ["O", 0.4061, 0.2193, 0.6158], ["Lu", 0.168, 0.9342, 0.8209], ["O", 0.5025, 0.7553, 0.9516], ["O", 0.1746, 0.2417, 0.782], ["Lu", 0.2282, 0.7274, 0.6453], ["Lu", 0.7614, 0.2009, 0.5738], ["O", 0.2881, 0.5396, 0.8248], ["O", 0.0021, 0.0012, 0.6372], ["O", 0.4581, 0.5576, 0.5149], ["Lu", 0.696, 0.9837, 0.7388], ["O", 0.7364, 0.0483, 0.9409], ["O", 0.3779, 0.6684, 0.7641], ["O", 0.7046, 0.3852, 0.686], ["O", 0.8414, 0.107, 0.8506], ["O", 0.0389, 0.5061, 0.7264], ["Lu", 0.558, 0.2272, 0.6671], ["Lu", 0.3238, 0.1911, 0.5519], ["Lu", 0.4032, 0.8318, 0.9015], ["O", 0.6009, 0.1877, 0.8532], ["O", 0.1173, 0.0894, 0.8577], ["Lu", 0.9317, 0.4524, 0.7884], ["O", 0.7244, 0.1496, 0.6431], ["O", 0.5874, 0.611, 0.6881], ["O", 0.9708, 0.3039, 0.6677], ["O", 0.9788, 0.7951, 0.7151]]}, "structure_after_r2scan": {"lattice_angstrom": [[11.361, 0.0, 0.0], [0.0, 11.361, 0.0], [0.0, 0.0, 31.192]], "sites_fractional": [["Ge", 0.0223, 0.0225, 0.4537], ["Ge", 0.2211, 0.2368, 0.4498], ["Ge", 0.9505, 0.5086, 0.4634], ["Ge", 0.2699, 0.7421, 0.4479], ["Ge", 0.4453, 0.9805, 0.4638], ["Ge", 0.7652, 0.2707, 0.4617], ["Ge", 0.5055, 0.5212, 0.4599], ["Ge", 0.7124, 0.7378, 0.4457], ["Ge", 0.1065, 0.3924, 0.4165], ["Ge", 0.3597, 0.1213, 0.4091], ["Ge", 0.1247, 0.8708, 0.4101], ["Ge", 0.384, 0.6156, 0.4043], ["Ge", 0.6163, 0.369, 0.4166], ["Ge", 0.8711, 0.1318, 0.413], ["Ge", 0.6006, 0.8883, 0.4112], ["Ge", 0.8639, 0.628, 0.4072], ["Ge", 0.9996, 0.2548, 0.3663], ["Ge", 0.2466, 0.993, 0.3627], ["Ge", 0.9977, 0.7484, 0.3641], ["Ge", 0.2424, 0.494, 0.365], ["Ge", 0.4979, 0.246, 0.3666], ["Ge", 0.747, 0.002, 0.3667], ["Ge", 0.4993, 0.7535, 0.362], ["Ge", 0.7397, 0.4936, 0.3653], ["Ge", 0.125, 0.125, 0.3187], ["Ge", 0.375, 0.375, 0.3187], ["Ge", 0.125, 0.625, 0.3187], ["Ge", 0.375, 0.875, 0.3187], ["Ge", 0.625, 0.125, 0.3187], ["Ge", 0.875, 0.375, 0.3187], ["Ge", 0.625, 0.625, 0.3187], ["Ge", 0.875, 0.875, 0.3187], ["Ge", 0.0, 0.0, 0.2732], ["Ge", 0.25, 0.25, 0.2732], ["Ge", 0.0, 0.5, 0.2732], ["Ge", 0.25, 0.75, 0.2732], ["Ge", 0.5, 0.0, 0.2732], ["Ge", 0.75, 0.25, 0.2732], ["Ge", 0.5, 0.5, 0.2732], ["Ge", 0.75, 0.75, 0.2732], ["Ge", 0.125, 0.375, 0.2276], ["Ge", 0.375, 0.125, 0.2276], ["Ge", 0.125, 0.875, 0.2276], ["Ge", 0.375, 0.625, 0.2276], ["Ge", 0.625, 0.375, 0.2276], ["Ge", 0.875, 0.125, 0.2276], ["Ge", 0.625, 0.875, 0.2276], ["Ge", 0.875, 0.625, 0.2276], ["Ge", 0.0, 0.25, 0.1821], ["Ge", 0.25, 0.0, 0.1821], ["Ge", 0.0, 0.75, 0.1821], ["Ge", 0.25, 0.5, 0.1821], ["Ge", 0.5, 0.25, 0.1821], ["Ge", 0.75, 0.0, 0.1821], ["Ge", 0.5, 0.75, 0.1821], ["Ge", 0.75, 0.5, 0.1821], ["Ge", 0.125, 0.125, 0.1366], ["Ge", 0.375, 0.375, 0.1366], ["Ge", 0.125, 0.625, 0.1366], ["Ge", 0.375, 0.875, 0.1366], ["Ge", 0.625, 0.125, 0.1366], ["Ge", 0.875, 0.375, 0.1366], ["Ge", 0.625, 0.625, 0.1366], ["Ge", 0.875, 0.875, 0.1366], ["Ge", 0.9994, 0.0026, 0.0908], ["Ge", 0.257, 0.2453, 0.0911], ["Ge", 0.004, 0.4964, 0.0905], ["Ge", 0.2518, 0.7474, 0.0906], ["Ge", 0.5026, 0.9989, 0.0908], ["Ge", 0.7553, 0.2472, 0.0881], ["Ge", 0.5066, 0.4957, 0.0911], ["Ge", 0.7535, 0.7495, 0.0898], ["Ge", 0.1339, 0.3715, 0.0467], ["Ge", 0.3868, 0.1254, 0.0436], ["Ge", 0.128, 0.8793, 0.0467], ["Ge", 0.3792, 0.6192, 0.0469], ["Ge", 0.6339, 0.3754, 0.0422], ["Ge", 0.8862, 0.128, 0.04], ["Ge", 0.6323, 0.8839, 0.0444], ["Ge", 0.8856, 0.6247, 0.0442], ["Ge", 0.0446, 0.2305, 0.997], ["Ge", 0.2474, 0.0086, 0.0013], ["Ge", 0.9795, 0.7834, 0.0027], ["Ge", 0.2726, 0.4781, 0.002], ["Ge", 0.4897, 0.2721, 0.9969], ["Ge", 0.7688, 0.9917, 0.995], ["Ge", 0.5265, 0.7299, 0.007], ["Ge", 0.7509, 0.5159, 0.9976], ["O", 0.0428, 0.7652, 0.9516], ["Nb", 0.9563, 0.6298, 0.6959], ["O", 0.1079, 0.4978, 0.5714], ["O", 0.0117, 0.3011, 0.9499], ["O", 0.357, 0.8505, 0.479], ["O", 0.3591, 0.3533, 0.986], ["O", 0.8599, 0.6284, 0.7574], ["O", 0.7432, 0.4138, 0.7813], ["O", 0.4173, 0.2126, 0.7913], ["O", 0.3233, 0.552, 0.6238], ["O", 0.0567, 0.5925, 0.8003], ["O", 0.9528, 0.6047, 0.5065], ["Lu", 0.408, 0.5533, 0.7045], ["O", 0.6667, 0.8821, 0.6774], ["Nb", 0.7093, 0.4661, 0.6311], ["O", 0.2495, 0.4449, 0.7488], ["O", 0.5168, 0.4628, 0.7557], ["Lu", 0.5655, 0.7465, 0.6452], ["O", 0.0245, 0.811, 0.8522], ["Nb", 0.3371, 0.3805, 0.6267], ["Lu", 0.272, 0.0775, 0.6481], ["O", 0.2756, 0.7556, 0.572], ["O", 0.7799, 0.509, 0.942], ["Nb", 0.3847, 0.8923, 0.5613], ["O", 0.7102, 0.7202, 0.8699], ["Nb", 0.6547, 0.8147, 0.8246], ["O", 0.21, 0.6656, 0.4923], ["Lu", 0.3222, 0.5399, 0.897], ["Lu", 0.996, 0.1673, 0.8126], ["Lu", 0.6127, 0.6187, 0.9171], ["O", 0.3096, 0.2726, 0.4926], ["Lu", 0.6266, 0.6603, 0.5411], ["Lu", 0.9547, 0.6123, 0.5779], ["O", 0.0163, 0.5642, 0.8922], ["O", 0.2104, 0.8993, 0.6783], ["Lu", 0.5931, 0.3031, 0.7836], ["O", 0.6452, 0.171, 0.7334], ["O", 0.6446, 0.3358, 0.6041], ["O", 0.9391, 0.2156, 0.5698], ["O", 0.5193, 0.7923, 0.5691], ["O", 0.3955, 0.1578, 0.8857], ["Lu", 0.04, 0.3365, 0.6058], ["O", 0.8112, 0.0081, 0.5745], ["O", 0.1699, 0.7767, 0.7776], ["O", 0.8559, 0.4568, 0.6025], ["O", 0.2363, 0.7185, 0.8915], ["O", 0.3304, 0.3764, 0.5658], ["O", 0.3154, 0.9727, 0.7783], ["Lu", 0.302, 0.1303, 0.7469], ["O", 0.4499, 0.0212, 0.5202], ["O", 0.0114, 0.7972, 0.5677], ["O", 0.8531, 0.0398, 0.7084], ["Lu", 0.8463, 0.8572, 0.5396], ["O", 0.4105, 0.1108, 0.6929], ["O", 0.8623, 0.3857, 0.4791], ["Lu", 0.2781, 0.5542, 0.5503], ["Lu", 0.2919, 0.3475, 0.8102], ["O", 0.4924, 0.4632, 0.9196], ["O", 0.7749, 0.2814, 0.9081], ["Nb", 0.2, 0.6007, 0.7715], ["O", 0.9416, 0.2731, 0.7547], ["O", 0.7159, 0.8036, 0.4967], ["O", 0.6111, 0.5799, 0.6037], ["Lu", 0.8222, 0.2326, 0.7025], ["O", 0.3985, 0.7468, 0.6739], ["Lu", 0.4555, 0.0399, 0.8299], ["O", 0.6174, 0.6867, 0.7883], ["Lu", 0.693, 0.552, 0.7364], ["O", 0.7859, 0.8715, 0.7934], ["O", 0.5427, 0.2386, 0.9452], ["O", 0.1692, 0.1737, 0.5929], ["O", 0.0302, 0.9879, 0.777], ["O", 0.1593, 0.132, 0.7005], ["O", 0.465, 0.6615, 0.8733], ["O", 0.3093, 0.3548, 0.8821], ["Lu", 0.4764, 0.5775, 0.81], ["O", 0.7091, 0.2076, 0.5076], ["O", 0.6386, 0.6088, 0.468], ["O", 0.227, 0.9758, 0.5491], ["Lu", 0.3145, 0.8257, 0.732], ["Nb", 0.4742, 0.3084, 0.8908], ["Lu", 0.234, 0.0943, 0.9064], ["Lu", 0.9556, 0.7773, 0.7844], ["O", 0.9629, 0.344, 0.8425], ["O", 0.038, 0.6475, 0.643], ["O", 0.3086, 0.9567, 0.865], ["O", 0.4495, 0.3843, 0.6714], ["O", 0.8595, 0.8682, 0.9845], ["O", 0.2275, 0.5451, 0.9555], ["Nb", 0.0735, 0.7112, 0.8962], ["Lu", 0.0306, 0.054, 0.5748], ["O", 0.9933, 0.9509, 0.5038], ["O", 0.5061, 0.3969, 0.8387], ["O", 0.3983, 0.9636, 0.6115], ["O", 0.8104, 0.5931, 0.6734], ["O", 0.2991, 0.9533, 0.9521], ["Nb", 0.7286, 0.1395, 0.8912], ["Lu", 0.8044, 0.9794, 0.6437], ["O", 0.2089, 0.6498, 0.7092], ["O", 0.1961, 0.3509, 0.6532], ["O", 0.5516, 0.9044, 0.8667], ["O", 0.5635, 0.9352, 0.7857], ["Lu", 0.9222, 0.4006, 0.9052], ["Lu", 0.0389, 0.9785, 0.7053], ["Lu", 0.1392, 0.8228, 0.5245], ["O", 0.6369, 0.6244, 0.9901], ["O", 0.1505, 0.1206, 0.9764], ["Lu", 0.0991, 0.3156, 0.7151], ["O", 0.1228, 0.1294, 0.4737], ["O", 0.7845, 0.7114, 0.5736], ["O", 0.4029, 0.2125, 0.6155], ["Lu", 0.1635, 0.9309, 0.8212], ["O", 0.4973, 0.7527, 0.9525], ["O", 0.1671, 0.2378, 0.7815], ["Lu", 0.2209, 0.723, 0.6447], ["Lu", 0.7586, 0.1966, 0.5734], ["O", 0.2849, 0.5392, 0.8251], ["O", 0.9943, 0.9954, 0.6368], ["O", 0.4561, 0.551, 0.5125], ["Lu", 0.6881, 0.9796, 0.7377], ["O", 0.7311, 0.0402, 0.9431], ["O", 0.3747, 0.6663, 0.7633], ["O", 0.7023, 0.3832, 0.6859], ["O", 0.8364, 0.0994, 0.8519], ["O", 0.0185, 0.4929, 0.7219], ["Lu", 0.5521, 0.2205, 0.6665], ["Lu", 0.3217, 0.1845, 0.5514], ["Lu", 0.3993, 0.83, 0.9018], ["O", 0.5977, 0.1868, 0.8547], ["O", 0.1125, 0.0886, 0.858], ["Lu", 0.9242, 0.4468, 0.7864], ["O", 0.7183, 0.143, 0.6427], ["O", 0.5797, 0.6046, 0.6864], ["O", 0.9662, 0.2906, 0.6655], ["O", 0.9766, 0.7912, 0.7147]]}, "definitions": "The barrier for holes is the channel's valence edge less the insulator's, and that for electrons is the insulator's conduction edge less the channel's. By our own rule, the glass's valence edge passes over one filled level for every 20 anions, which in oxides usually puts it 0.2 to 0.7 eV under the highest, and with nitrogen can put it further. Its conduction edge passes over up to as many empty levels that are spread over fewer than ten atoms.", "run_times": ["r²SCAN and HSE06 on the channel's crystal in our DFT code (8 atoms): 44 s on 16 vCPUs (Intel Xeon).", "melt, quench and vibrations of the glass with PET-MAD, 6 runs (97 atoms): 1,329 to 2,010 s each on 4 vCPUs (AMD EPYC).", "r²SCAN relaxation of the glass in our DFT code, 6 runs (97 atoms): 273 to 739 s each on 16 vCPUs (AMD EPYC, Intel Xeon).", "levels of the glass in our DFT code, once with HSE06 and twice with dielectric-dependent PBE0, 6 runs (97 atoms): 426 to 584 s each on 16 vCPUs (AMD EPYC).", "melt and quench of the insulator on the channel with PET-MAD, 10 runs (223 atoms): 805 to 1,343 s each on 16 vCPUs (AMD EPYC).", "r²SCAN relaxation of the stack in our DFT code, 10 runs (223 atoms): 290 to 1,393 s each on 16 vCPUs (AMD EPYC, Intel Xeon)."]}